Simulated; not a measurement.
{"formula": "YAu6Zn6", "space_group": "Immm", "property": "plasma frequency and Fermi velocity", "method": {"name": "r²SCAN", "program": "The DFT code and BoltzTraP2 26.3.1", "known_error": "In our tests on 28 metals, its plasma frequencies missed the measured ones by 13% in the median and were mostly too high, most of all in the magnets Fe and FeSn, at 1.7 and 2.6 times the measured."}, "notes": ["BoltzTraP2 interpolated the bands from 407 irreducible k-points. The sums over the Fermi surface are at 300 K, without spin–orbit coupling. The plasma frequency is Drude's, unscreened. All electrons are taken to have one mean free path λ, which isn't calculated. Correlations that make electrons heavier are left out."], "values": {"plasma_frequency_eV": 4.9, "rms_fermi_velocity_1e5_m_per_s": 7.16, "resistivity_times_mean_free_path_1e-16_ohm_m2": 16.0, "lowest_plasma_frequency_eV": 4.53, "highest_plasma_frequency_eV": 5.47, "resistivity_times_mean_free_path_along_best_axis_1e-16_ohm_m2": 13.8, "resistivity_times_mean_free_path_along_worst_axis_1e-16_ohm_m2": 18.2}, "structure": {"cell": {"a": 5.191, "b": 8.957, "c": 9.314}, "sites": [["Y", "2a", 0, 0, 0], ["Au", "4g", 0, 0.3345, 0], ["Au", "4i", 0, 0, 0.3399], ["Au", "4j", 0.5, 0, 0.1755], ["Zn", "4h", 0, 0.2584, 0.5], ["Zn", "8k", 0.25, 0.25, 0.25]], "relaxed_in": "r²SCAN", "starting_structure": "a calculated one from the Open Quantum Materials Database"}, "ground_state": {"method": "r²SCAN", "program": "dft", "energy_above_hull_meV_per_atom": 9, "magnetic_order": "none"}, "notes_on_the_results": {"notes": ["The plasma frequency is 5.47 eV along b, 4.66 along a and 4.53 along c, with a root mean square of 4.90. On their own k-mesh, these sums have 0.30 states per eV and atom at the Fermi level.", "The resistivity times λ is 13.8 × 10⁻¹⁶ Ω m² along b, 16.6 along a and 18.2 along c, with a harmonic mean of 16.0.", "The remaining notes are on the crystal's structure and ground state.", "The crystal lies 9 meV per atom above another structure of this formula, one from Alexandria in space group P6/mmm."]}, "run_times": {"this_property": ["r²SCAN single point with band energies, 5 runs (13 atoms, 256 k-points): from 9 s (bands at 71 k-points) to 42 s (bands at 320 k-points) on 16 vCPUs, summing to 1.8 min.", "BoltzTraP2, band interpolation and Boltzmann transport, 3 runs (13 atoms, 7 bands): from 8 s (71 irreducible k-points) to 8 s (407 irreducible k-points) on 4 vCPUs (AMD EPYC), summing to 24 s.", "Together these used 30 vCPU-minutes."]}}